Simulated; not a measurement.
{"formula": "Pb5S2I6", "space_group": "C2/m", "property": "infrared spectrum", "method": {"name": "r²SCAN+rVV10, from the harmonic vibrations at Γ and the Born charges, with the response to a field in r²SCAN", "program": "dft", "known_error": "In our tests of r²SCAN on 200 measured infrared and Raman lines of 41 crystals, half of the frequencies were within 1.6% and nine in ten within 7%, soft ones worst, but no intensity was compared with a measurement."}, "notes": ["By symmetry, the optical modes are 12Ag + 6Bg, seen in Raman spectra alone; and 6Au + 12Bu, seen in infrared spectra alone.", "Only a few kinds of bond are examined in naming a mode's motion, so it may also stretch others.", "The lines are at their harmonic, transverse frequencies. Stability away from Γ wasn't calculated. Intensities are areas, averaged over directions and for a mole of the formula as it's written. A relative one has the largest as 100, and is null where symmetry forbids the line. Brackets give the direction of the field that is absorbed. Only the main shares of the kinetic energy are given.", "The values leave out spin–orbit coupling.", "The remaining notes are on the crystal's structure and ground state.", "Without spin–orbit coupling, the gap in r²SCAN+rVV10 of a halide of Tl or Pb is typically about 10% too narrow.", "With spin–orbit coupling a gap in r²SCAN+rVV10 is usually too narrow, so it needn't be nearer the real one than the gap without."], "caution": "Some of these results are doubtful; see the notes after them.", "values": {"infrared_active_lines": 18, "strongest_line_cm-1": 266, "its_intensity_km_per_mol": 649, "total_intensity_km_per_mol": 2998, "highest_polar_longitudinal_frequency_cm-1": 287, "lines": [{"frequency_cm-1": 23, "symmetry": "Au (∥ b)", "relative_intensity": 0, "raman_active": false, "kinetic_energy": "Pb 61%, I 37%"}, {"frequency_cm-1": 24, "symmetry": "Bu (⊥ b)", "relative_intensity": 0, "raman_active": false, "kinetic_energy": "I 62%, Pb 36%"}, {"frequency_cm-1": 25, "symmetry": "Ag", "relative_intensity": null, "raman_active": true, "kinetic_energy": "Pb 67%, I 32%"}, {"frequency_cm-1": 28, "symmetry": "Bg", "relative_intensity": null, "raman_active": true, "kinetic_energy": "Pb 74%, I 26%"}, {"frequency_cm-1": 34, "symmetry": "Au (∥ b)", "relative_intensity": 0, "raman_active": false, "kinetic_energy": "Pb 91%"}, {"frequency_cm-1": 37, "symmetry": "Bu (⊥ b)", "relative_intensity": 13, "raman_active": false, "kinetic_energy": "I 53%, Pb 46%"}, {"frequency_cm-1": 40, "symmetry": "Ag", "relative_intensity": null, "raman_active": true, "kinetic_energy": "Pb 66%, I 32%"}, {"frequency_cm-1": 40, "symmetry": "Bg", "relative_intensity": null, "raman_active": true, "kinetic_energy": "Pb 90%"}, {"frequency_cm-1": 44, "symmetry": "Ag", "relative_intensity": null, "raman_active": true, "kinetic_energy": "I 65%, Pb 34%"}, {"frequency_cm-1": 45, "symmetry": "Bu (⊥ b)", "relative_intensity": 1, "raman_active": false, "kinetic_energy": "Pb 74%, I 22%"}, {"frequency_cm-1": 45, "symmetry": "Bu (⊥ b)", "relative_intensity": 11, "raman_active": false, "kinetic_energy": "I 58%, Pb 42%"}, {"frequency_cm-1": 52, "symmetry": "Au (∥ b)", "relative_intensity": 70, "raman_active": false, "kinetic_energy": "I 66%, Pb 34%"}, {"frequency_cm-1": 58, "symmetry": "Bg", "relative_intensity": null, "raman_active": true, "kinetic_energy": "I 71%, Pb 29%"}, {"frequency_cm-1": 59, "symmetry": "Ag", "relative_intensity": null, "raman_active": true, "kinetic_energy": "I 59%, Pb 40%"}, {"frequency_cm-1": 60, "symmetry": "Bu (⊥ b)", "relative_intensity": 12, "raman_active": false, "kinetic_energy": "I 80%, Pb 20%"}, {"frequency_cm-1": 63, "symmetry": "Au (∥ b)", "relative_intensity": 21, "raman_active": false, "kinetic_energy": "I 53%, Pb 47%"}, {"frequency_cm-1": 63, "symmetry": "Ag", "relative_intensity": null, "raman_active": true, "kinetic_energy": "I 89%"}, {"frequency_cm-1": 70, "symmetry": "Au (∥ b)", "relative_intensity": 0, "raman_active": false, "kinetic_energy": "I 94%"}, {"frequency_cm-1": 71, "symmetry": "Bu (⊥ b)", "relative_intensity": 43, "raman_active": false, "kinetic_energy": "I 73%, Pb 27%"}, {"frequency_cm-1": 72, "symmetry": "Bg", "relative_intensity": null, "raman_active": true, "kinetic_energy": "I 96%"}, {"frequency_cm-1": 75, "symmetry": "Ag", "relative_intensity": null, "raman_active": true, "kinetic_energy": "I 62%, Pb 38%"}, {"frequency_cm-1": 81, "symmetry": "Bu (⊥ b)", "relative_intensity": 1, "raman_active": false, "kinetic_energy": "Pb 78%, I 22%"}, {"frequency_cm-1": 82, "symmetry": "Ag", "relative_intensity": null, "raman_active": true, "kinetic_energy": "I 71%, Pb 26%"}, {"frequency_cm-1": 83, "symmetry": "Bu (⊥ b)", "relative_intensity": 23, "raman_active": false, "kinetic_energy": "I 68%, Pb 32%"}, {"frequency_cm-1": 84, "symmetry": "Bg", "relative_intensity": null, "raman_active": true, "kinetic_energy": "I 100%"}, {"frequency_cm-1": 90, "symmetry": "Bu (⊥ b)", "relative_intensity": 13, "raman_active": false, "kinetic_energy": "Pb 65%, I 33%"}, {"frequency_cm-1": 91, "symmetry": "Ag", "relative_intensity": null, "raman_active": true, "kinetic_energy": "I 96%"}, {"frequency_cm-1": 102, "symmetry": "Ag", "relative_intensity": null, "raman_active": true, "kinetic_energy": "Pb 89%"}, {"frequency_cm-1": 102, "symmetry": "Bu (⊥ b)", "relative_intensity": 18, "raman_active": false, "kinetic_energy": "Pb 54%, I 45%"}, {"frequency_cm-1": 107, "symmetry": "Ag", "relative_intensity": null, "raman_active": true, "kinetic_energy": "I 83%, Pb 17%"}, {"frequency_cm-1": 199, "symmetry": "Au (∥ b)", "relative_intensity": 81, "raman_active": false, "kinetic_energy": "S 92%", "motion": "stretches Pb–S"}, {"frequency_cm-1": 216, "symmetry": "Bg", "relative_intensity": null, "raman_active": true, "kinetic_energy": "S 96%", "motion": "stretches Pb–S"}, {"frequency_cm-1": 227, "symmetry": "Ag", "relative_intensity": null, "raman_active": true, "kinetic_energy": "S 96%", "motion": "stretches Pb–S"}, {"frequency_cm-1": 236, "symmetry": "Bu (⊥ b)", "relative_intensity": 53, "raman_active": false, "kinetic_energy": "S 89%", "motion": "stretches Pb–S"}, {"frequency_cm-1": 266, "symmetry": "Bu (⊥ b)", "relative_intensity": 100, "raman_active": false, "kinetic_energy": "S 93%", "motion": "stretches Pb–S"}, {"frequency_cm-1": 286, "symmetry": "Ag", "relative_intensity": null, "raman_active": true, "kinetic_energy": "S 95%", "motion": "stretches Pb–S"}]}, "structure": {"cell": {"a": 14.4, "b": 4.451, "c": 14.642, "beta": 98.04}, "sites": [["Pb", "2a", 0, 0, 0], ["Pb", "4i", 0.127, 0, 0.4637], ["Pb", "4i", 0.216, 0, 0.7606], ["S", "4i", 0.281, 0, 0.5951], ["I", "4i", 0.1193, 0, 0.2036], ["I", "4i", 0.3633, 0, 0.0645], ["I", "4i", 0.4268, 0, 0.3557]], "relaxed_in": "r²SCAN+rVV10", "starting_structure": "a measured one from the Crystallography Open Database"}, "ground_state": {"method": "r²SCAN+rVV10", "program": "dft", "energy_above_hull_meV_per_atom": 0, "magnetic_order": "none"}, "notes_on_the_results": {"notes": ["The second strongest line, at 199 cm⁻¹, is 81% as strong as the strongest, so a small error could make them change places.", "The Born charges, as means over directions and each element's atoms, are 3.53 for Pb, −2.76 for S and −2.02 for I. A line's dipole needn't follow from the mean Born charges, since their principal values run from 2.41 to 4.44 for Pb and from −3.18 to −0.68 for I."]}, "run_times": {"this_property": ["r²SCAN+rVV10 finite-difference Γ-point phonons with their ground state (13 atoms, 40 k-points): 1.9 min on 16 vCPUs (AMD EPYC).", "r²SCAN DFPT permittivity and Born charges with their ground state (13 atoms, 40 k-points, further k-points of its own for the field's response): 62 s on 16 vCPUs (Intel Xeon).", "Together these used 47 vCPU-minutes."]}}